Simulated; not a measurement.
{"formula": "MnAlSi", "space_group": "I4mm", "property": "point defect", "of": {"defect": "As on Si's site"}, "method": {"name": "r²SCAN supercell at one k-point, searched from several starting structures in PBEsol, corrected for its size, and set against HSE06's band edges", "program": "VASP 6.6.1, with our DFT code for the band edges and the permittivity, and pydefect 0.10.1 for the correction", "known_error": "Twenty donors' levels were 0.15 eV from measured ones on average, but the seven deeper than 0.1 eV were 0.4 off and the worst 1.4; formation energies were 0.5 eV off for Schottky and Frenkel pairs, nearly all in halides, and a like calculation of neutral oxygen vacancies was 0.8 eV off."}, "notes": ["Charges from +1 to −1 were calculated, in a supercell of 60 atoms whose images lie 9.5 Å apart. There, at one mean-value k-point, away from Γ, VASP relaxed ten defect structures with PBEsol, and then, with r²SCAN, the best at each charge that the defect held. A relaxation stops, often at its first step in the second functional, once it is predicted to gain under 4 meV more in the first or 8 meV in the second, and that gain is counted. One that runs out of steps may have up to 50 meV left. The size correction (after Kumagai and Oba) uses a static permittivity of 37 to 43 by axis.", "Only the nearest neighbours are listed, so longer bonds may be left out.", "The remaining notes are on the crystal's structure and ground state.", "In an intermetallic compound, boride, carbide or silicide of a transition metal, the gap in r²SCAN can be too wide as well as too narrow."], "caution": "Some of these results are doubtful; see the notes after them.", "structure": {"cell": {"a": 2.998, "c": 7.925}, "sites": [["Mn", "2a", 0, 0, 0], ["Al", "2a", 0, 0, 0.3272], ["Si", "2a", 0, 0, 0.6419]], "relaxed_in": "r²SCAN", "starting_structure": "a calculated one from the Alexandria database"}, "values": {"host_band_gap_eV": 2.04, "stable_charges": [1, 0], "further_charges_may_be_stable": true, "transition_levels": [{"charges": "+1/0", "above_valence_band_eV": null, "below_conduction_band_eV": null}], "formation_energy_with_fermi_level_at_valence_band_top_eV": {"+1": 0.76, "0": null}, "formation_energy_with_fermi_level_in_mid_gap_eV": 1.78, "growth_for_these_energies": {"favours_the_defect": "most", "chemical_potentials_from_elements_at_0_K_eV": {"As": -1.08, "Si": -0.22}, "in_equilibrium_with": ["solid AlAs from the Materials Project", "solid MnAl from the Materials Project", "solid Mn₅Si₃ from the Materials Project"]}, "unpaired_electrons": {"+1": 0, "0": 1}}, "ground_state": {"method": "r²SCAN", "program": "our DFT code", "energy_above_hull_meV_per_atom": 30, "magnetic_order": "none"}, "notes_on_the_results": {"notes": ["Aligned by the mean electrostatic potential, HSE06's valence-band top lies 0.72 eV below r²SCAN's, and its conduction-band bottom 0.46 eV above r²SCAN's, whose gap is 0.87 eV with the supercell's settings. Unless it is said below, a deep level stays put while those edges move, so its depth changes by that edge's shift.", "It isn't clear whether one of its orbitals shifts with a band edge from r²SCAN to HSE06, which leaves its donor level (between 0.08 and 0.54 eV below the conduction-band bottom) unsettled.", "At a charge of +1, it has 5 Mn at 2.41 to 2.81 Å and 5 Al at 2.55 to 2.61 Å, where Si had 5 Mn at 2.40 to 2.84 Å and 5 Al at 2.49 to 2.58 Å. At a charge of 0, with one unpaired electron and 66% of the atoms' spin on two Mn, it has 5 Mn at 2.43 to 2.82 Å and 5 Al at 2.53 to 2.62 Å, where Si had 5 Mn at 2.40 to 2.84 Å and 5 Al at 2.49 to 2.58 Å.", "At a charge of 0 the defect can capture a hole from the valence-band top, which frees 1.50 eV. Its luminescence isn't settled, since its level (+1/0) turns on whether one of its orbitals moves with a band edge, which is in doubt, so these numbers are only for information. The atoms then move, by 0.8 amu^½ Å in mass-weighted distance, and give 0.14 eV to phonons, so the emission peaks at 1.37 eV. Of that relaxation, 0.05 eV is the correction for the cell's size, mostly for the ions' polarisation beyond it. The motion and its forces are only those within the cell. By the forces that set off that motion, the phonons' mean energy is 41 meV, and so the Huang–Rhys factor is 3.4. That makes the band 0.18 eV wide at half its height in the cold, and 0.22 eV at 300 K. The two states' parabolas cross 3.4 eV up, which is the classical barrier to capture without light. Any error in HSE06's gap passes into these energies.", "At a charge of −1 the extra electrons spread widely from each of the search's usual starting structures that settled in PBEsol, whose conduction band lies too low. So four distorted starting structures were relaxed again at a k-point where that band lies 0.06 eV higher. None gave a settled structure with those electrons localised in the gap. A DX centre isn't ruled out.", "These numbers aren't settled, and are only for information. With the Fermi level at the valence-band top, the formation energy came out at 2.26 eV at a charge of 0. Counted from the valence-band top, the runs put the level (+1/0) at 1.50 eV.", "The remaining notes are on the crystal's structure and ground state.", "The crystal lies 30 meV per atom above another structure of this formula, one from our own calculations in space group P4/nmm."]}, "run_times": {"this_property": ["Our DFT code, r²SCAN single point (3 atoms, 243 k-points): 5 s on 4 vCPUs (AMD EPYC).", "Our DFT code, HSE06 single point with band energies (3 atoms, 512 k-points, bands at 5 k-points): 7.5 min on 16 vCPUs (AMD EPYC).", "Our DFT code, r²SCAN single point with band energies (3 atoms, 512 k-points, bands at 4 k-points): 5 s on 4 vCPUs (AMD EPYC).", "Our DFT code, r²SCAN DFPT Γ-point phonons, permittivity and Born charges with their ground state (3 atoms, 800 k-points, further k-points of its own for the field's response): 6 s on 16 vCPUs (AMD EPYC).", "pydefect, finite-size charge corrections, 12 runs: 2 to 3 s each on 4 vCPUs (AMD EPYC), summing to 26 s.", "Its runs, timed or not, include those on the perfect crystal, and any on an element, but not those behind its hull of competing phases."]}}